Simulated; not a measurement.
{"formula": "WNiIr2", "space_group": "Pmmm", "property": "magnetic ground state among collinear orders", "method": {"name": "r²SCAN", "program": "dft", "known_error": "On metals of V to Ni other than oxides and halides in our tests, it told rightly whether a magnet has a net moment or is an antiferromagnet in 82 of 96, made strong magnets' net moments 14% too large on average, and gave moments to 13 of 22 that have no magnetic order. Its competing phases and elements may have used any of our builds. Put on one zero, their energies agreed within 0.13 meV per atom in nine of ten, but about one magnetic run in fifty ended in another state."}, "notes": ["The moments are spins alone, and a site's is that within a sphere whose radius is about 0.4 of its atom's shortest bond.", "The values with spin–orbit coupling rest on a further run, with no atom moved and the spins started along c. All the others leave it out.", "Moments that are too large can reverse the polarisation's sign, as they do in iron.", "In our tests r²SCAN made most magnetic metals' net moments too large, a few by over half. A weak moment can be several times too large, and even a large one may not be real."], "caution": "Some of these results are doubtful; see the notes after them.", "structure": {"cell": {"a": 2.738, "b": 3.691, "c": 5.438}, "sites": [["W", "1a", 0, 0, 0], ["Ni", "1c", 0, 0, 0.5], ["Ir", "2t", 0.5, 0.5, 0.2607]], "relaxed_in": "r²SCAN", "starting_structure": "a calculated one from the Alexandria database"}, "values": {"magnetic_order": "ferromagnetic", "kind_of_order_is_decided_in_this_method": false, "net_moment_μB_per_formula_unit": 0.45, "magnetisation_T": 0.095, "site_moments_μB": {"W": -0.03, "Ni": 0.37, "Ir": 0.07}, "spin_polarisation_at_fermi_level_percent": -30, "with_spin_orbit": {"sizes_of_spin_moments_μB": {"Ni": 0.17}, "net_spin_moment_μB_per_formula_unit": 0.2}, "without_it_on_the_same_k_points": {"sizes_of_spin_moments_μB": {"Ni": 0.36}, "net_spin_moment_μB_per_formula_unit": 0.43}, "list_of_orders": [{"order": "parallel spins", "energy_meV_per_magnetic_atom": 0}, {"order": "spins opposed in none of the Ni–Ni pairs at 3.69 Å and all at 5.44 Å (0.2 μB on Ni)", "energy_meV_per_magnetic_atom": 0.5}, {"order": "spins opposed in all of the Ni–Ni pairs at 3.69 Å and none at 5.44 Å (0.2 μB on Ni)", "energy_meV_per_magnetic_atom": 5.2}, {"order": "no moments", "energy_meV_per_magnetic_atom": 6.5}]}, "ground_state": {"method": "r²SCAN", "program": "dft", "energy_above_hull_meV_per_atom": 101}, "notes_on_the_results": {"notes": ["By their coarse meshes of k-points, the list's energies can be several meV off.", "The polarisation is averaged over about 0.1 eV, and is negative since it favours the minority spin.", "The crystal lies 101 meV per atom above another structure of this formula, one from our own calculations in space group Pmmn.", "The magnetic order is undecided, since the lowest states are too close to rank with confidence. One of them has opposed spins and no net moment, and the values are for another. DFT often gives a metal weak moments that the real one lacks, so this one's may not be real.", "This is the lowest state found from 11 collinear starts. The list's distances and energies, per Ni, are from rougher runs with fewer k-points, on the structure relaxed from parallel spins. With the two compared states relaxed and with the full k-points, the best other state lies 3.9 meV per Ni higher."]}}